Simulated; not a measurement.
{"formula": "Cs2PuBr5Cl", "space_group": "I4mm", "property": "effective masses", "method": {"name": "r²SCAN+rVV10 without spin–orbit coupling or phonons, as the bare bands' conductivity masses, averaged over each edge's carriers at 300 K", "program": "The DFT code and BoltzTraP2 26.3.1"}, "notes": ["A carrier's mass is the harmonic mean over directions.", "The distance to the next band is the least at one k-point, among the states within 0.1 eV of the edge.", "The masses are averaged over magnetic domains.", "The moments are held in their order, which a real crystal may have lost at 300 K. Another order, even of nearly the same energy, can halve or double a heavy mass.", "In reality an actinide's 5f bands are much changed by spin–orbit coupling and by correlation, which are left out, so the figures for any edge that is made of them are only a rough guide.", "The remaining notes are on the crystal's structure and ground state.", "A partly filled 5f shell has several states in r²SCAN, and a calculation can end in one that is up to 0.1 eV per atom above the lowest, with another gap and another ranking of the magnetic orders.", "r²SCAN puts the filled 5f levels of plutonium too high and the empty ones too low, so the real gap may be much wider than r²SCAN's, as it was by 1.5 to 2 eV in our tests of three dioxides.", "r²SCAN+rVV10 can choose the wrong magnetic order, or give one to a crystal that really has none."], "caution": "Some of these results are doubtful; see the notes after them.", "structure": {"cell": {"a": 7.708, "c": 10.843}, "sites": [["Cs", "4b", 0, 0.5, 0], ["Pu", "2a", 0, 0, 0.2475], ["Br", "2a", 0, 0, 0.5015], ["Br", "8c", 0.2525, 0.2525, 0.2506], ["Cl", "2a", 0, 0, 0.009]], "relaxed_in": "r²SCAN+rVV10", "starting_structure": "a calculated one from the Alexandria database"}, "values": {"electron_mass_mₑ": 20, "electron_masses_by_direction_mₑ": {"in the ab plane": 25, "along c": 14}, "electron_density_of_states_mass_mₑ": 16, "effective_density_of_conduction_states_at_300_K_per_cm3": 1.6e+21, "distance_to_the_next_conduction_band_of_its_spin_eV": 0.0, "hole_mass_mₑ": 3.9, "hole_masses_by_direction_mₑ": {"in the ab plane": 4.9, "along c": 2.8}, "hole_density_of_states_mass_mₑ": 3.8, "effective_density_of_valence_states_at_300_K_per_cm3": 1.9e+20, "distance_to_the_next_valence_band_of_its_spin_eV": 0.02}, "ground_state": {"method": "r²SCAN+rVV10", "program": "dft", "energy_above_hull_meV_per_atom": 18, "magnetic_order": "antiferromagnetic", "kind_of_order_is_decided_in_this_method": false}, "notes_on_the_results": {"notes": ["The gap of these bands, 1.18 eV, is well under HSE06's, 2.40, so their edges may be other states than the real ones, or have other shapes.", "The magnetic cell is twice as large as the crystal's primitive cell. That folds the bands, so the next band can be the same one, brought from another wavevector.", "A check of the slopes at some points suggests that the interpolation makes the holes about 8% too heavy.", "The remaining notes are on the crystal's structure and ground state.", "The ground state's moments on plutonium are the spins alone, without the orbital moments that spin–orbit coupling brings. The real moments on plutonium, and their order, may be quite different, or they may vanish.", "The magnetic order is undecided, since the orders that were compared may have ended in different structures or states."], "on_the_method": {"known_error": "We have no test on magnets or on bands as narrow as its electrons' and holes', whose masses depend strongly on the functional, and whose real carriers often hop as small polarons."}}, "run_times": {"this_property": ["r²SCAN+rVV10 single point with band energies, 5 runs (18 atoms, 64 k-points, spin-polarised): from 2.0 min (bands at 9 k-points) to 14 min (bands at 320 k-points) on 16 vCPUs, summing to 37 min.", "BoltzTraP2, band interpolation and Boltzmann transport (18 atoms, 22 bands, 156 irreducible k-points): 5 s on 4 vCPUs (AMD EPYC).", "Together these used 9.9 vCPU-hours."]}}